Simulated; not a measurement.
{"material": "amorphous SiO₂/largely crystalline HfO₂ with an oxide layer of 50% Ca and 50% Po", "family": "dipole layers between amorphous silica and largely crystalline hafnia", "design": {"dopant": "Ca", "codopant": "Po", "share": 50}, "added_cations_1e14_per_cm2": {"Ca": 3.63, "Po": 3.63}, "method": "Learned potentials made this structure. NEP89 quenched the two films, and PET-MAD relaxed them, and then, with every mass set to 25 u, melted the middle of the stack at 5000 K, held it at 3200 K for 4.5 ps, cooled it to 1400 K in 9 ps and then to 100 K, and relaxed it. r²SCAN at 500 eV (PAW, Γ point, dipole correction) then relaxed it for up to 12 steps, towards 0.12 eV/Å. Atoms tagged 0 stayed where the potentials put them, and those tagged 2 moved as one body. The undoped stacks' and crystalline oxides' values were calculated beforehand in the DFT code, with the same PAW files. A threshold shift is the vacuum step of a blank, which is the same stack with a layer of HfO₂, less this stack's.", "check_against_measurements": "This method missed its check: for six elements, differences between mean shifts were 0.32 V off, where 0.25 was allowed and predicting no change gives 0.44. That supports a large change's direction, and not its size. The other quantities are unchecked. No measured shift was compared for Ca. No measured shift was compared for Po.", "limits": "There is no silicon channel, gate metal or fixed charge, and the layer was put at the interface by hand. The potentials have no explicit long-range electrostatics. PET-MAD's energies favour large dipoles more than r²SCAN's do, so it probably exaggerates differences between layers. The slab's free faces can set its gap. The melt's height is fixed by an assumed volume for each oxide, which the added thickness mostly repeats.", "note": "This is one small glass. Its step scatters from glass to glass by 0.6 to 1.2 V, depending on the layer, so only the mean of many is a prediction. A state's shares are as the DFT code divides it among the atoms, and another division would give other shares.", "zero_of_the_shifts": "The blank only adds HfO₂ to HfO₂, which should shift nothing, yet its vacuum step lies 0.26 ± 0.05 V from that of the stack with no layer, for an unknown cause. So the zero of these shifts is unsure by about that much, and those from the blank were mostly more negative than the measured ones.", "threshold_shift_of_all_cells_V": {"mean": -0.968, "standard_error": 0.074, "cells": 127, "mean_from_the_stack_with_no_layer": -0.707}, "r2SCAN": {"vacuum_step_hafnia_less_silica_eV": -0.114, "slab_gap_eV": 2.785, "highest_filled_state_shares": {"Si": 0.0, "O": 0.96, "Hf": 0.04, "Ca": 0.0, "Po": 0.0}, "lowest_empty_state_shares": {"Si": 0.04, "O": 0.48, "Hf": 0.01, "Ca": 0.02, "Po": 0.46}, "threshold_shift_V": -1.968, "largest_force_left_eV_per_angstrom": 0.425, "dopants": {"Ca": {"effective_coordination_number": 5.0, "oxygen_bond_angstrom": 2.351, "share_of_its_oxygens_on_Si": 0.35, "share_of_its_oxygens_on_Hf": 0.65}, "Po": {"effective_coordination_number": 3.54, "oxygen_bond_angstrom": 2.064, "share_of_its_oxygens_on_Si": 0.46, "share_of_its_oxygens_on_Hf": 0.38}}, "Si_O_Si_bridges": 42, "oxygens_on_one_Si": 12, "O_O_bonds": 0}, "structure_from_the_learned_potentials": {"cell_angstrom": [10.5, 10.5, 29.0], "elements": "Si Si Si O O Si O Si O O O O O Si O Si O Si O O O Si O O Si O O O O O Si Si Si O Si Si O Si O O O O Si O Si O O O O O Si Si O O O Si Si O O O Si O O Si O O O O O O O O Hf O O O Hf O O O O O O O O O O O Hf Hf O O O O Hf O Hf Hf Hf Hf Hf O O O O Hf O Hf O Hf Hf O O O O Hf O O Hf O Hf Hf Hf O O Hf Hf O Hf Hf O O O O Hf O O O O O O O O O Ca O O Ca O O Po O O Ca Po Po Po O O O O O Ca O", "tags": "10000010011110101010001000001111110011000001101000111111111011110110100012221221221222211111122111212121121212221121112221122111221221211122122111111111111111111111", "positions_angstrom": [[4.875, 5.409, 11.536], [4.351, 6.326, 8.779], [2.448, 8.462, 7.93], [2.838, 4.144, 6.09], [7.627, 9.33, 5.233], [5.653, 1.527, 7.68], [5.122, 0.767, 8.971], [7.677, 0.293, 5.927], [6.146, 0.677, 6.36], [2.564, 6.186, 17.934], [3.283, 2.272, 12.093], [4.062, 6.196, 10.387], [6.143, 6.258, 12.064], [7.079, 5.138, 6.033], [0.424, 8.541, 12.435], [1.261, 4.443, 6.34], [3.992, 4.835, 12.835], [0.442, 7.311, 6.281], [6.371, 8.619, 10.96], [1.574, 8.473, 6.547], [0.241, 3.421, 5.539], [9.214, 2.897, 5.855], [7.33, 1.148, 16.024], [8.537, 1.519, 5.196], [8.112, 7.9, 5.863], [5.745, 7.101, 8.621], [7.882, 7.853, 7.484], [10.353, 6.924, 7.732], [1.997, 3.808, 10.338], [2.498, 7.419, 13.505], [0.173, 7.429, 9.288], [1.456, 8.614, 13.696], [4.537, 3.255, 12.489], [9.913, 3.728, 10.059], [7.291, 6.694, 8.473], [4.309, 4.074, 6.769], [0.648, 1.808, 11.366], [9.506, 8.73, 11.763], [3.362, 9.729, 8.278], [4.557, 2.524, 7.081], [8.149, 4.062, 5.471], [8.451, 0.153, 7.345], [8.473, 1.536, 8.213], [9.656, 8.355, 10.17], [3.76, 0.158, 9.53], [7.405, 5.312, 7.624], [1.467, 8.384, 9.204], [3.285, 7.091, 7.845], [7.002, 2.208, 8.283], [9.685, 7.836, 5.428], [7.17, 7.267, 11.322], [9.697, 2.296, 10.795], [7.791, 6.539, 9.995], [1.881, 5.725, 15.469], [6.436, 0.772, 11.338], [5.607, 9.865, 11.662], [2.126, 2.287, 10.917], [9.116, 1.278, 9.676], [5.657, 9.885, 13.29], [4.376, 4.826, 8.203], [3.182, 6.157, 16.352], [8.935, 10.207, 12.113], [2.625, 1.272, 9.767], [0.734, 4.506, 9.546], [0.984, 4.418, 7.96], [4.134, 9.961, 10.961], [8.652, 2.529, 12.023], [9.368, 2.627, 7.453], [1.516, 3.471, 14.095], [7.318, 6.586, 5.298], [1.026, 5.926, 5.702], [5.529, 4.662, 5.843], [9.09, 7.989, 18.309], [3.8, 6.32, 21.981], [6.287, 1.073, 23.74], [3.8, 9.819, 21.983], [3.886, 1.068, 18.304], [6.329, 6.32, 21.784], [1.082, 6.316, 21.804], [8.382, 7.648, 12.316], [6.286, 4.571, 23.738], [3.487, 1.066, 23.801], [5.194, 1.025, 20.068], [8.727, 8.067, 23.804], [1.041, 4.566, 23.761], [6.287, 8.076, 23.734], [9.056, 2.813, 21.989], [7.837, 6.273, 18.093], [6.552, 2.845, 19.658], [3.936, 8.081, 18.45], [7.697, 8.1, 19.82], [10.372, 4.563, 20.143], [8.607, 7.857, 16.141], [6.329, 9.826, 21.78], [2.338, 6.317, 23.384], [4.115, 4.808, 16.432], [1.244, 6.297, 19.679], [9.08, 4.617, 18.464], [10.174, 1.064, 22.284], [8.625, 1.314, 17.54], [7.58, 9.818, 23.368], [2.505, 2.818, 17.989], [1.083, 9.818, 21.803], [5.155, 4.512, 20.17], [4.184, 1.093, 16.26], [2.338, 2.815, 23.384], [5.378, 2.549, 13.646], [10.171, 4.564, 22.286], [9.446, 4.688, 16.294], [7.579, 6.317, 23.371], [2.338, 9.817, 23.384], [9.056, 9.815, 21.987], [10.384, 8.115, 20.114], [5.282, 9.725, 18.101], [6.331, 2.816, 21.781], [1.164, 2.706, 19.653], [2.454, 1.069, 19.82], [10.124, 6.093, 13.811], [7.579, 2.814, 23.37], [3.487, 8.067, 23.8], [4.918, 4.569, 22.265], [3.863, 4.499, 18.545], [6.549, 6.334, 19.698], [1.084, 2.811, 21.802], [3.802, 2.818, 21.985], [6.631, 9.875, 19.639], [1.265, 9.826, 19.69], [2.72, 9.812, 18.09], [4.917, 8.071, 22.262], [4.919, 1.069, 22.264], [2.431, 7.996, 19.827], [1.043, 8.068, 23.761], [8.725, 4.564, 23.802], [10.361, 6.313, 18.237], [10.172, 8.067, 22.286], [7.65, 3.138, 17.82], [7.699, 1.168, 19.489], [0.169, 9.422, 17.9], [1.043, 1.068, 23.761], [8.729, 1.063, 23.803], [10.491, 0.976, 20.143], [9.057, 6.316, 21.992], [3.486, 4.568, 23.799], [5.189, 8.153, 20.146], [6.481, 9.6, 16.186], [5.319, 3.859, 11.166], [7.989, 9.782, 17.912], [5.697, 2.828, 16.065], [10.213, 1.081, 16.148], [5.086, 2.833, 18.233], [1.186, 10.153, 16.197], [10.215, 2.848, 18.172], [3.862, 7.629, 16.348], [0.967, 3.415, 16.226], [1.575, 5.364, 13.44], [7.61, 1.042, 12.983], [8.633, 6.106, 15.141], [2.062, 10.098, 13.885], [0.57, 8.518, 15.125], [0.564, 6.041, 10.044], [2.362, 4.548, 19.898], [5.044, 6.304, 18.415], [3.872, 0.728, 14.081], [7.673, 4.557, 19.966]]}, "structure_after_r2SCAN": {"cell_angstrom": [10.5, 10.5, 29.0], "elements": "Si Si Si O O Si O Si O O O O O Si O Si O Si O O O Si O O Si O O O O O Si Si Si O Si Si O Si O O O O Si O Si O O O O O Si Si O O O Si Si O O O Si O O Si O O O O O O O O Hf O O O Hf O O O O O O O O O O O Hf Hf O O O O Hf O Hf Hf Hf Hf Hf O O O O Hf O Hf O Hf Hf O O O O Hf O O Hf O Hf Hf Hf O O Hf Hf O Hf Hf O O O O Hf O O O O O O O O O Ca O O Ca O O Po O O Ca Po Po Po O O O O O Ca O", "tags": "10000010011110101010001000001111110011000001101000111111111011110110100012221221221222211111122111212121121212221121112221122111221221211122122111111111111111111111", "positions_angstrom": [[4.886, 5.353, 11.504], [4.351, 6.326, 8.779], [2.448, 8.462, 7.93], [2.838, 4.144, 6.09], [7.627, 9.33, 5.233], [5.653, 1.527, 7.68], [5.144, 0.755, 8.968], [7.677, 0.293, 5.927], [6.146, 0.677, 6.36], [2.38, 5.678, 17.615], [3.39, 2.193, 11.863], [4.068, 6.176, 10.383], [6.15, 6.17, 12.089], [7.079, 5.138, 6.033], [0.474, 8.209, 12.243], [1.261, 4.443, 6.34], [4.024, 4.664, 12.746], [0.442, 7.311, 6.281], [6.3, 8.513, 10.974], [1.574, 8.473, 6.547], [0.241, 3.421, 5.539], [9.214, 2.897, 5.855], [7.183, 0.725, 15.546], [8.537, 1.519, 5.196], [8.112, 7.9, 5.863], [5.745, 7.101, 8.621], [7.882, 7.853, 7.484], [10.353, 6.924, 7.732], [1.993, 3.8, 10.3], [2.504, 6.933, 13.195], [0.169, 7.418, 9.284], [1.554, 8.183, 13.469], [4.647, 3.146, 12.318], [9.912, 3.692, 10.078], [7.291, 6.694, 8.473], [4.309, 4.074, 6.769], [0.687, 1.749, 11.282], [9.529, 8.602, 11.733], [3.362, 9.729, 8.278], [4.557, 2.524, 7.081], [8.149, 4.062, 5.471], [8.451, 0.153, 7.345], [8.473, 1.536, 8.213], [9.596, 8.325, 10.106], [3.772, 0.16, 9.51], [7.405, 5.312, 7.624], [1.467, 8.368, 9.204], [3.285, 7.091, 7.845], [7.002, 2.208, 8.283], [9.685, 7.836, 5.428], [7.149, 7.194, 11.328], [9.702, 2.247, 10.807], [7.769, 6.485, 9.99], [1.677, 5.315, 15.208], [6.524, 0.602, 11.379], [5.582, 9.787, 11.676], [2.139, 2.255, 10.8], [9.098, 1.256, 9.676], [5.492, 9.756, 13.289], [4.376, 4.826, 8.203], [3.03, 5.668, 16.058], [9.078, 10.082, 12.21], [2.612, 1.268, 9.623], [0.707, 4.492, 9.539], [0.984, 4.418, 7.96], [4.121, 9.97, 10.941], [8.722, 2.404, 12.088], [9.368, 2.627, 7.453], [1.648, 2.988, 13.85], [7.318, 6.586, 5.298], [1.026, 5.926, 5.702], [5.529, 4.662, 5.843], [8.884, 7.471, 17.911], [3.597, 5.766, 21.628], [6.084, 0.52, 23.388], [3.597, 9.266, 21.63], [3.706, 0.541, 18.012], [6.127, 5.766, 21.431], [0.88, 5.762, 21.452], [8.369, 7.573, 12.305], [6.084, 4.017, 23.385], [3.285, 0.512, 23.448], [5.001, 0.496, 19.721], [8.524, 7.514, 23.451], [0.839, 4.013, 23.408], [6.084, 7.522, 23.381], [8.854, 2.259, 21.636], [7.625, 5.726, 17.694], [6.363, 2.296, 19.33], [3.731, 7.549, 18.146], [7.504, 7.567, 19.428], [10.175, 4.004, 19.768], [8.732, 7.268, 15.788], [6.126, 9.273, 21.427], [2.136, 5.763, 23.031], [3.934, 4.303, 16.094], [1.026, 5.764, 19.336], [8.877, 4.067, 18.104], [9.972, 0.511, 21.931], [8.424, 0.739, 17.148], [7.377, 9.264, 23.016], [2.284, 2.259, 17.624], [0.881, 9.264, 21.45], [4.964, 3.968, 19.818], [4.17, 0.578, 15.951], [2.136, 2.262, 23.031], [5.448, 2.391, 13.461], [9.969, 4.011, 21.934], [9.237, 4.084, 15.925], [7.377, 5.764, 23.018], [2.136, 9.263, 23.032], [8.853, 9.262, 21.634], [10.182, 7.583, 19.728], [4.996, 9.226, 17.809], [6.129, 2.262, 21.428], [0.948, 2.16, 19.308], [2.259, 0.522, 19.48], [9.984, 5.438, 13.471], [7.377, 2.26, 23.017], [3.284, 7.513, 23.447], [4.715, 4.016, 21.912], [3.656, 3.967, 18.23], [6.362, 5.796, 19.346], [0.881, 2.257, 21.449], [3.6, 2.264, 21.632], [6.434, 9.328, 19.272], [1.029, 9.294, 19.356], [2.458, 9.289, 17.693], [4.714, 7.517, 21.91], [4.716, 0.516, 21.911], [2.222, 7.474, 19.487], [0.84, 7.515, 23.408], [8.523, 4.01, 23.449], [10.154, 5.768, 17.885], [9.97, 7.514, 21.933], [7.435, 2.576, 17.46], [7.501, 0.612, 19.118], [-0.111, 9.038, 17.553], [0.84, 0.515, 23.408], [8.526, 0.51, 23.45], [10.286, 0.432, 19.79], [8.854, 5.763, 21.639], [3.283, 4.015, 23.446], [5.004, 7.605, 19.788], [5.811, 9.391, 15.699], [5.408, 3.845, 11.036], [7.686, 9.246, 17.454], [5.644, 2.478, 15.841], [9.969, 0.587, 15.696], [4.87, 2.306, 17.923], [1.02, 9.722, 15.927], [9.995, 2.264, 17.821], [3.725, 7.127, 16.036], [0.739, 2.836, 15.886], [1.497, 4.93, 13.243], [7.705, 0.879, 13.035], [8.504, 5.574, 14.822], [2.188, 9.64, 13.676], [0.646, 8.038, 14.867], [0.543, 6.022, 10.034], [2.157, 4.005, 19.55], [4.834, 5.762, 18.093], [3.59, 0.747, 13.807], [7.484, 4.014, 19.604]]}, "run_times": ["melt and quench of 2 cells with the learned potential PET-MAD, 64 runs (164 atoms): 1,978 to 8,835 s each on 4 vCPUs (AMD EPYC, Intel Xeon).", "r²SCAN relaxation, 127 runs (164 atoms): 495 to 2,556 s each on 16 vCPUs (AMD EPYC, Intel Xeon).", "HSE06 single point, 4 runs (164 atoms): 1,406 to 2,789 s each on 16 vCPUs (Intel Xeon)."]}